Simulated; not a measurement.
{"property": "core-level binding energies and their shifts (XPS)", "surface": "bare bixbyite In₂O₃(111)", "species": "What this step leaves on the surface.", "step": "Dissociative adsorption, on bare bixbyite In₂O₃(111): HfCl₄ dissociates at its bond to Cl", "equation": "HfCl₄ → HfCl₃* + Cl*", "notation": "A star marks what is bound to the surface.", "molecules": ["HfCl₄, hafnium tetrachloride"], "structure_from": "r²SCAN+rVV10 in our DFT code relaxed it, after a search with a learned potential. In that functional the step's energy is -3.58 eV, where a negative one is downhill. That doesn't show that the step occurs, and the product may have lower forms.", "series": ["Core levels after a step on several surfaces: HfCl₄ dissociates at its bond to Cl, changing the surface", "Core levels after a step on bare bixbyite In₂O₃(111): MCl₄ dissociates at its bond to Cl, changing the central atom M", "Core levels after a step on bare bixbyite In₂O₃(111): HfL₄ dissociates at its bond to L, changing the ligand L"], "slab": "The slab was cut from the bulk crystal, with 3 trilayers, of which the lowest is held. Its back is bare and relaxed. Here its cell has 72 O, 48 In, Hf and 4 Cl in all, on 1.78 nm², which makes 0.56 of the added species per nm².", "definition": "A binding energy is the energy that takes one electron out of that atom's core shell, with the other electrons relaxed and the nuclei held, as in the main line of an X-ray photoelectron spectrum (XPS). It counts from the clean face's vacuum level, with the substrate's own lines held where they are on the clean face, as spectra are aligned in practice. A measured spectrum counts from the sample's Fermi level, and so lies several eV lower, so it's the distances between the lines here, the substrate's included, that compare with one. A shift is this line less the other, so that a positive one is a higher binding energy. Its initial-state part is the change in the depth of the shell's Kohn–Sham level without a hole, and its final-state part is the rest, which is negative where the hole is better screened. Satellites, multiplets and vibrations are left out.", "method": "Plane-wave PAW DFT in VASP 6.6.1, in r²SCAN, HSE06 and PBEsol, all on that one structure, with a cutoff of 450 eV, real-space projectors, Gaussian smearing of 0.05 eV, the Γ point, and the Coulomb kernel cut off across the vacuum. The PAW files are O, In_d, Hf_sv_GW and Cl_GW. Each energy is the difference of two self-consistent total energies, with and without the hole (ΔSCF). The hole is spherical and has no spin, and the rest of the core is frozen. The runs have no spin. The electron leaves the slab. Our own classical correction turns the thin slab, with a hole in every cell, into a thick solid with one hole. It treats the hole as a charge in a layered dielectric (after Komsa and Pasquarello, Phys. Rev. Lett. 110, 095505, 2013), whose permittivity is the slab's own answer to a field in r²SCAN. With a hole the bands' fillings are held, with few or no empty bands, so VASP's warnings of too few bands and of their order are expected. The energy is minimised until a step gains under 3 meV, or for at most 16 steps (twice, if those still gain over 30), in PBEsol from the ground state's orbitals, and then in each other functional from the last one's. That aims at the state which grows out of the ground state, though where the hole pulls an empty level down, electrons can drift into it. Charges are Bader's, from critic2, and count the hole's own. They're only a rough guide to a shift, since a hole makes its atom's basin swell, and the border between two atoms of one element moves easily. So a species' gain of Bader electrons overstates what the hole draws from the slab, most of all where its atom is bonded to the surface. A bond here is a distance within about 0.4 Å of the sum of two covalent radii.", "scale": "The calculation gives only differences, so each functional is made to match one measured line of each element, which no shift depends on: Hf 4f7/2 at 14.2 eV from the Fermi level in hafnium (as given by the X-Ray Data Booklet), with HSE06 made to match r²SCAN on HfCl4 gas instead; Cl 2p3/2 at 207.39 eV in HCl gas (as given by Beach, 1985); In 3d5/2 at 443.9 eV from the Fermi level in indium (as given by the X-Ray Data Booklet), with HSE06 made to match r²SCAN on InMe3 gas instead; O 1s at 539.9 eV in H2O gas (as given by Ozaki et al., 2016). ", "known_errors": "Our lab check was on OH, water and small molecules on oxides, half of them on TiO₂. r²SCAN missed 14 measured shifts between two lines of one element in one sample by 0.30 eV on average, or 11% of their mean size (HSE06 by 0.31 eV and PBEsol by 0.29 eV), and by 1.1 at most, and had the right sign in 14 of the 14 of 0.2 eV or more. It missed 4 distances between lines of unlike elements by 0.34 eV on average, or 0.16% (HSE06 by 0.26 eV and PBEsol by 0.53 eV), and by 0.5 at most. That met our own marks. It had no case like this one, with such a species on this sort of substrate, so these values' errors may be larger. A transition metal's own line in a compound is less sure: r²SCAN missed 6 measured shifts of Ti, Cr, Fe and Co between gases by 0.45 eV on average, or 18% (HSE06 by 0.30 eV). The scale of Hf and In is set in a metallic crystal, and carries over to other materials less well. On such scales r²SCAN's binding energies of gases were off from measurements by -0.1 to +0.1 eV for Sn, -1.2 to -0.3 eV for Ti, -1.1 to -0.3 eV for Cr, +0.3 to +0.4 eV for Fe and +0.2 to +0.9 eV for Co (at most 0.3%), and no other element was tested. A distance between such a line and another element's has that error too, and shifts between like compounds should be surer. On the molecules by which we chose the PAW files, r²SCAN's shifts differed on average from those of all-electron PySCF, whose whole core relaxes, by 0.04 eV for Hf (2%; 3 molecules; 0.25 eV in the final-state part alone), 0.09 eV for Cl (3%; 7 molecules; 0.03 eV in the final-state part alone), 0.04 eV for In (2%; 3 molecules; 0.08 eV in the final-state part alone) and 0.03 eV for O (2%; 8 molecules; 0.05 eV in the final-state part alone). In tests on a few insulators and semiconductors, a line moved by 0.03 eV on average and 0.16 at most with the holes twice as far apart, at the same coverage (21 holes, in PBEsol); by 0.03 eV on average and 0.10 at most with a thicker slab (9 holes, in PBEsol); by 0.01 eV on average and 0.08 at most with a finer k-mesh (15 holes, in PBEsol); by 0.03 eV on average and 0.13 at most with a cutoff of 600 eV and exact projectors (9 holes, in r²SCAN). Between our thin slabs of one compound, the distance of the substrate's own lines from each other varies by up to about 0.4 eV (0.7 in SrTiO₃). No shift of a surface species from a free molecule was checked against measurements, and such a one also has the error of the face's vacuum level. The lines are for this coverage, and include the field of the species in the other cells. In three PBEsol tests outside metals, a quarter of the coverage moved a line by 0.14 to 0.37 eV, or 14 to 27% of the species' change to the vacuum level. A line also depends on its structure: bonds 0.02 Å shorter moved one molecule's Hf 4f by 0.22 eV.", "doubts_on_the_structure": ["Each line's atom is described by its bonds in the structure that was used."], "substrate": {"about": "Its own lines are of a hole on one atom near the clean slab's middle, which is only 4 Å under its outermost atoms, moved by their initial-state shifts to the mean of that element's atoms there.", "binding_energy_eV": {"In 3d5/2": {"r²SCAN": 449.37, "HSE06": 449.38, "PBEsol": 449.3}, "O 1s": {"r²SCAN": 534.94, "HSE06": 534.9, "PBEsol": 535.11}}, "standard_deviation_of_those_atoms'_levels_in_r²SCAN_eV": {"In": 0.1, "O": 0.14}, "electronic_permittivity_in_the_slab's_middle_in_r²SCAN": 4.5, "change_of_the_vacuum_level_from_the_clean_face's_in_r²SCAN_eV": 0.9}, "lines": [{"line": "Hf 4f7/2", "atom": "Hf1", "which_is": "Hf in Cl3Hf, bonded to 3 Cl, and to 2 O of the surface", "atoms_like_it_with_itself": 1, "bond_lengths_ang": {"Cl": [2.32, 2.37, 2.64], "surface O": [1.98, 2.11]}, "height_over_the_clean_face's_outermost_heavy_atom_ang": 1.6, "binding_energy_eV": {"r²SCAN": 21.64, "HSE06": 21.61, "PBEsol": 21.29}, "shifts": [{"from": "free HfCl4's Hf bonded to 4 Cl", "eV": {"r²SCAN": -2.63, "HSE06": -2.65, "PBEsol": -2.6}, "initial-state_part_in_r²SCAN_eV": -1.44, "final-state_part_in_r²SCAN_eV": -1.19}], "in_r²SCAN": {"bader_charge_without_and_with_the_hole_e": [2.44, 2.47], "species'_gain_of_bader_electrons_with_the_hole": 0.45, "correction_for_the_hole's_images_already_included_eV": 1.98}}, {"line": "Cl 2p3/2", "atom": "Cl2", "which_is": "Cl, bonded to 2 In of the surface", "atoms_like_it_with_itself": 1, "bond_lengths_ang": {"surface In": [2.57, 2.82]}, "height_over_the_clean_face's_outermost_heavy_atom_ang": 0.9, "binding_energy_eV": {"r²SCAN": 203.54, "HSE06": 203.51, "PBEsol": 203.56}, "shifts": [{"from": "free HfCl4's Cl bonded to Hf", "eV": {"r²SCAN": -2.59, "HSE06": -2.64, "PBEsol": -2.58}, "initial-state_part_in_r²SCAN_eV": -0.99, "final-state_part_in_r²SCAN_eV": -1.6}], "in_r²SCAN": {"bader_charge_without_and_with_the_hole_e": [-0.64, 0.04], "species'_gain_of_bader_electrons_with_the_hole": 0.27, "correction_for_the_hole's_images_already_included_eV": 1.82}}, {"line": "Cl 2p3/2", "atom": "Cl3", "which_is": "Cl in Cl3Hf, bonded to Hf, and to In of the surface", "atoms_like_it_with_itself": 1, "bond_lengths_ang": {"Hf": [2.64], "surface In": [2.63]}, "height_over_the_clean_face's_outermost_heavy_atom_ang": 1.5, "binding_energy_eV": {"r²SCAN": 203.57, "HSE06": 203.56, "PBEsol": 203.58}, "shifts": [{"from": "free HfCl4's Cl bonded to Hf", "eV": {"r²SCAN": -2.56, "HSE06": -2.59, "PBEsol": -2.56}, "initial-state_part_in_r²SCAN_eV": -1.2, "final-state_part_in_r²SCAN_eV": -1.36}], "in_r²SCAN": {"bader_charge_without_and_with_the_hole_e": [-0.69, 0.03], "species'_gain_of_bader_electrons_with_the_hole": 0.23, "correction_for_the_hole's_images_already_included_eV": 1.94}}, {"line": "Cl 2p3/2", "atom": "Cl4", "which_is": "Cl in Cl3Hf, bonded to Hf", "atoms_like_it_with_itself": 1, "bond_lengths_ang": {"Hf": [2.37]}, "height_over_the_clean_face's_outermost_heavy_atom_ang": 2.8, "binding_energy_eV": {"r²SCAN": 203.06, "HSE06": 203.05, "PBEsol": 203.13}, "shifts": [{"from": "free HfCl4's Cl bonded to Hf", "eV": {"r²SCAN": -3.06, "HSE06": -3.1, "PBEsol": -3.01}, "initial-state_part_in_r²SCAN_eV": -2.01, "final-state_part_in_r²SCAN_eV": -1.05}], "in_r²SCAN": {"bader_charge_without_and_with_the_hole_e": [-0.65, 0.08], "species'_gain_of_bader_electrons_with_the_hole": 0.22, "correction_for_the_hole's_images_already_included_eV": 2.09}}, {"line": "Cl 2p3/2", "atom": "Cl5", "which_is": "Cl in Cl3Hf, bonded to Hf", "atoms_like_it_with_itself": 1, "bond_lengths_ang": {"Hf": [2.32]}, "height_over_the_clean_face's_outermost_heavy_atom_ang": 3.0, "binding_energy_eV": {"r²SCAN": 203.68, "HSE06": 203.67, "PBEsol": 203.73}, "shifts": [{"from": "free HfCl4's Cl bonded to Hf", "eV": {"r²SCAN": -2.45, "HSE06": -2.48, "PBEsol": -2.41}, "initial-state_part_in_r²SCAN_eV": -1.44, "final-state_part_in_r²SCAN_eV": -1.01}], "in_r²SCAN": {"bader_charge_without_and_with_the_hole_e": [-0.6, 0.11], "species'_gain_of_bader_electrons_with_the_hole": 0.21, "correction_for_the_hole's_images_already_included_eV": 2.12}}, {"line": "In 3d5/2", "atom": "In6", "which_is": "surface In bonded to 5 O, and to Cl of the species", "atoms_like_it_with_itself": 2, "bond_lengths_ang": {"O": [2.1, 2.11, 2.16, 2.2, 2.25], "species Cl": [2.63]}, "height_over_the_clean_face's_outermost_heavy_atom_ang": -1.0, "binding_energy_eV": {"r²SCAN": 449.46, "HSE06": 449.47, "PBEsol": 449.39}, "shifts": [{"from": "the substrate's own line", "eV": {"r²SCAN": 0.1, "HSE06": 0.08, "PBEsol": 0.09}, "initial-state_part_in_r²SCAN_eV": 0.04, "final-state_part_in_r²SCAN_eV": 0.06}], "in_r²SCAN": {"bader_charge_without_and_with_the_hole_e": [1.88, 2.31], "range_of_the_like_atoms'_initial-state_shifts_from_this_one_eV": [0.0, 0.18], "correction_for_the_hole's_images_already_included_eV": 1.74}}, {"line": "O 1s", "atom": "O7", "which_is": "surface O bonded to 3 In, and to Hf of the species", "atoms_like_it_with_itself": 1, "bond_lengths_ang": {"In": [2.19, 2.25, 2.39], "species Hf": [2.11]}, "height_over_the_clean_face's_outermost_heavy_atom_ang": 0.1, "binding_energy_eV": {"r²SCAN": 534.78, "HSE06": 534.74, "PBEsol": 534.96}, "shifts": [{"from": "the substrate's own line", "eV": {"r²SCAN": -0.16, "HSE06": -0.16, "PBEsol": -0.15}, "initial-state_part_in_r²SCAN_eV": -0.3, "final-state_part_in_r²SCAN_eV": 0.14}], "in_r²SCAN": {"bader_charge_without_and_with_the_hole_e": [-1.29, -0.82], "correction_for_the_hole's_images_already_included_eV": 1.82}}, {"line": "In 3d5/2", "atom": "In8", "which_is": "surface In bonded to 4 O, and to Cl of the species", "atoms_like_it_with_itself": 1, "bond_lengths_ang": {"O": [2.1, 2.12, 2.13, 2.17], "species Cl": [2.57]}, "height_over_the_clean_face's_outermost_heavy_atom_ang": -0.8, "binding_energy_eV": {"r²SCAN": 449.74, "HSE06": 449.77, "PBEsol": 449.65}, "shifts": [{"from": "the substrate's own line", "eV": {"r²SCAN": 0.37, "HSE06": 0.38, "PBEsol": 0.35}, "initial-state_part_in_r²SCAN_eV": 0.3, "final-state_part_in_r²SCAN_eV": 0.07}], "in_r²SCAN": {"bader_charge_without_and_with_the_hole_e": [1.88, 2.28], "correction_for_the_hole's_images_already_included_eV": 1.71}}, {"line": "O 1s", "atom": "O9", "which_is": "surface O bonded to 2 In, and to Hf of the species", "atoms_like_it_with_itself": 1, "bond_lengths_ang": {"In": [2.23, 2.25], "species Hf": [1.98]}, "height_over_the_clean_face's_outermost_heavy_atom_ang": 0.3, "binding_energy_eV": {"r²SCAN": 534.97, "HSE06": 534.91, "PBEsol": 535.11}, "shifts": [{"from": "the substrate's own line", "eV": {"r²SCAN": 0.03, "HSE06": 0.0, "PBEsol": 0.01}, "initial-state_part_in_r²SCAN_eV": -0.19, "final-state_part_in_r²SCAN_eV": 0.22}], "in_r²SCAN": {"bader_charge_without_and_with_the_hole_e": [-1.26, -0.79], "correction_for_the_hole's_images_already_included_eV": 1.85}}], "agreement_of_the_functionals": {"shifts_whose_sign_they_agree_on": 7, "shifts_whose_sign_they_disagree_on": 0, "other_shifts_within_0.1_eV_of_zero_in_one_or_more": 2, "their_mean_span": "0.04 eV, or 3% of the shifts' mean size"}, "clean_face's_top_atoms'_binding_energies_in_r²SCAN_eV": ["O bonded to 3 In, 0.0 Å deep: 534.11", "In bonded to 6 O, 0.8 Å deep: 448.85", "In bonded to 6 O, 1.1 Å deep: 449.18", "In bonded to 5 O, 0.9 Å deep: 449.55", "O bonded to 4 In, 1.8 Å deep: 534.76", "O bonded to 3 In, 0.4 Å deep: 534.51", "O bonded to 3 In, 0.5 Å deep: 534.94"], "structure": {"about": "In Å, with z along the outward normal. The atoms with lines are numbered, and the rest of the species and the slab's nearest atoms follow.", "cell_ang": [[14.324, 0.0, 0.0], [-7.162, 12.405, 0.0], [0.0, 0.0, 21.0]], "atoms": ["Hf1 0.00 0.00 0.00", "Cl2 3.58 4.14 -0.70", "Cl3 -2.50 -0.83 -0.06", "Cl4 -0.76 1.84 1.27", "Cl5 1.41 -1.09 1.48", "In6 -1.77 -0.52 -2.57", "O7 -0.05 -1.49 -1.49", "In8 3.55 2.22 -2.40", "O9 1.14 1.01 -1.27", "O -1.97 -2.44 -3.38", "O 4.95 3.49 -3.33", "O -3.70 0.00 -3.25", "O 1.91 3.19 -3.33", "O 5.33 1.16 -1.90", "O -1.81 1.56 -2.00", "O 3.23 0.41 -3.55", "In 1.66 -0.70 -2.61", "O -0.02 0.23 -3.67", "In 0.01 2.28 -2.74", "In -0.19 -3.56 -2.67", "In 5.22 5.48 -2.56", "O 1.55 -2.59 -3.65", "O 3.14 6.29 -3.04", "In 1.33 5.30 -2.81", "In 6.84 2.53 -2.44", "In 4.98 -0.82 -2.63", "In -3.76 2.20 -2.41", "O 3.30 -1.70 -1.65"]}, "run_times": ["the ground state of a slab in VASP, in PBEsol and then r²SCAN and then HSE06, with its answer to a field (125 atoms): 4,745 s on 16 vCPUs (Intel Xeon).", "a core hole of a slab in VASP, in PBEsol and then r²SCAN and then HSE06, 9 runs (125 atoms): 2,641 to 3,904 s each on 16 vCPUs (AMD EPYC, Intel Xeon)."]}